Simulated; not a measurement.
{"formula": "CaFe2(PO4)2(OH)", "space_group": "Pbam", "property": "band gap and magnetic moments under pressure", "method": {"name": "r²SCAN+U (U = 2.5 eV on Fe), from cells of slightly less and more volume with the shape and atoms relaxed, at 0 K", "program": "dft", "known_error": "In our tests of r²SCAN on nine mostly stiff crystals without moments, the gap's dE/d ln V was on average 1.0 eV from the measured one and its dE/dP 7 meV per GPa, though a soft crystal's error per GPa can be many times that, and those tests say nothing of a magnet's slopes."}, "notes": ["The remaining notes are on the crystal's structure and ground state.", "In our tests on oxides, the gap in r²SCAN with a U missed measured ones by 0.5 eV on average, and was about as often too wide as too narrow.", "r²SCAN+U can choose the wrong magnetic order, or give one to a crystal that really has none."], "caution": "Some of these results are doubtful; see the notes after them.", "structure": {"cell": {"a": 9.552, "b": 10.821, "c": 6.421}, "sites": [["Ca", "4g", 0.0768, 0.2645, 0], ["Fe", "4e", 0, 0, 0.2624], ["Fe", "4h", 0.1608, 0.4447, 0.5], ["H", "4h", 0.1758, 0.118, 0.5], ["P", "4g", 0.2048, 0.5222, 0], ["P", "4h", 0.0877, 0.7554, 0.5], ["O", "4g", 0.1322, 0.0349, 0], ["O", "4g", 0.1475, 0.6517, 0], ["O", "4h", 0.0502, 0.615, 0.5], ["O", "4h", 0.1606, 0.0285, 0.5], ["O", "4h", 0.2524, 0.2736, 0.5], ["O", "8i", 0.0229, 0.8139, 0.3041], ["O", "8i", 0.1584, 0.4411, 0.1873]], "relaxed_in": "r²SCAN+U (U = 2.5 eV on Fe)", "starting_structure": "a measured one from the Crystallography Open Database"}, "values": {"gap_slope_with_pressure_meV_per_GPa": -5.3, "gap_slope_with_log_volume_eV": 0.57, "least_direct_gap_slope_with_log_volume_eV": 0.57, "log_moment_slope_with_log_volume": 0.07, "hydrostatic_bulk_modulus_GPa": 108}, "ground_state": {"method": "r²SCAN+U", "program": "dft", "energy_above_hull_meV_per_atom": 0, "band_gap_eV": 0.65, "magnetic_order": "antiferromagnetic"}, "notes_on_the_results": {"notes": ["With 2% less and more volume (steps of 0.02 in ln V), and the shape and atoms relaxed, in the same magnetic order, the pressure changes by +2.26 and −2.04 GPa, which is a bulk modulus of 108 GPa. Each 1% of volume changes a by 0.46%, b by 0.24% and c by 0.30%.", "The r²SCAN+U gap changes by −11 meV when squeezed and by +12 meV when stretched, so dE/d ln V is 0.57 eV and dE/dP is −5.3 meV per GPa.", "The gap stays direct, so the least direct gap has nearly the same slope.", "The integral of the spin density's size, which is 0.58 μB per atom, changes by −0.13% when squeezed and by +0.13% when stretched, so d ln m/d ln V is 0.07.", "A slope of under 1 eV in the volume is within the method's error, so even its sign is unsure."]}, "run_times": {"this_property": ["r²SCAN+U relaxation in a fixed cell, 6 runs (120 atoms, 36 k-points, spin-polarised): from 9.2 min (4 steps) to 30 min (8 steps) on 16 vCPUs, summing to 1.8 h.", "r²SCAN+U single point with band energies, 3 runs (120 atoms, 36 k-points, bands at 13 k-points, spin-polarised): 3.7 to 9.1 min each on 16 vCPUs (Intel Xeon), summing to 17 min.", "Together these used 33 vCPU-hours."]}}